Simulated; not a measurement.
{"formula": "La2RhGe", "space_group": "Amm2", "property": "Bader charges", "method": {"name": "r²SCAN, with Bader's analysis of the density", "program": "our DFT code", "known_error": "In our tests on over 100 crystals, our DFT code's and VASP's mean charges of an element differed by 0.01 e in the median, and by about 0.3 e at most, in perchlorates, where our DFT code's match a calculation with all the electrons."}, "notes": ["A Bader charge is not an oxidation state: in a salt it's usually smaller, and in an alloy it also counts how the atoms share the space.", "Our own script averages the atoms' charges, and gives any maximum of the density on a bond between two like atoms of a non-metal or metalloid to those atoms.", "Electrons between the atoms, as in an electride, count as an atom's unless the density has a maximum there."], "values": {"mean_charges_e": {"La": 1.3, "Rh": -1.34, "Ge": -1.27}, "mean_basin_volumes_Å3": {"La": 24.0, "Rh": 26.9, "Ge": 26.8}}, "structure": {"cell": {"a": 4.327, "b": 4.401, "c": 10.681}, "sites": [["La", "2a", 0, 0, 0], ["La", "2b", 0.5, 0, 0.2837], ["Rh", "2a", 0, 0, 0.7255], ["Ge", "2b", 0.5, 0, 0.5794]], "relaxed_in": "r²SCAN", "starting_structure": "a calculated one from the Open Quantum Materials Database"}, "ground_state": {"method": "r²SCAN", "program": "our DFT code", "energy_above_hull_meV_per_atom": 71, "magnetic_order": "none"}, "run_times": {"this_property": ["Our DFT code, r²SCAN single point with Bader charges (4 atoms, 2,048 k-points): 35 s on 4 vCPUs (AMD EPYC)."]}}